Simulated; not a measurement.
{"formula": "Cs4RbCuO2Se", "space_group": "P4/mmm", "property": "effective masses", "method": {"name": "r²SCAN+rVV10 without spin–orbit coupling or phonons, as the bare bands' conductivity masses, averaged over each edge's carriers at 300 K", "program": "The DFT code and BoltzTraP2 26.3.1"}, "notes": ["A carrier's mass is the harmonic mean over directions.", "The distance to the next band is the least at one k-point, among the states within 0.1 eV of the edge.", "The remaining notes are on the crystal's structure and ground state.", "r²SCAN binds monovalent Cu in oxides too weakly against divalent Cu and the metal, by about 0.1 eV for each Cu atom in our test against measurement. So it makes Cu₂O unstable against CuO and Cu, though the real one is stable.", "r²SCAN+rVV10 puts Cu's and Ag's filled d levels too high, so such a compound's gap is typically 0.6 to 1.1 eV too narrow, and can close."], "caution": "Some of these results are doubtful; see the notes after them.", "structure": {"cell": {"a": 5.835, "c": 9.039}, "sites": [["Cs", "4i", 0, 0.5, 0.2616], ["Rb", "1a", 0, 0, 0], ["Cu", "1b", 0, 0, 0.5], ["O", "2g", 0, 0, 0.3028], ["Se", "1c", 0.5, 0.5, 0]], "relaxed_in": "r²SCAN+rVV10", "starting_structure": "a calculated one from the Open Quantum Materials Database"}, "values": {"electron_mass_mₑ": 0.64, "electron_masses_by_direction_mₑ": {"in the ab plane": 0.83, "along c": 0.45}, "electron_density_of_states_mass_mₑ": 0.63, "effective_density_of_conduction_states_at_300_K_per_cm3": 1.3e+19, "conduction_bottom_at": "Γ", "distance_to_the_next_conduction_band_eV": 0.98, "hole_mass_mₑ": 2.7, "hole_masses_by_direction_mₑ": {"in the ab plane": 1.8, "along c": 50}, "hole_density_of_states_mass_mₑ": 9.0, "effective_density_of_valence_states_at_300_K_per_cm3": 6.8e+20, "valence_top_at": "Z", "distance_to_the_next_valence_band_eV": 0.0}, "ground_state": {"method": "r²SCAN+rVV10", "program": "dft", "energy_above_hull_meV_per_atom": 20, "magnetic_order": "none"}, "notes_on_the_results": {"notes": ["Two bands meet at the valence top, to within 5 meV.", "The gap of these bands, 0.91 eV, is well under HSE06's with spin–orbit coupling, 2.05, so their edges may be other states than the real ones, or have other shapes."], "on_the_method": {"known_error": "These bands' gap is far from HSE06's, which our tests don't cover, and a light band's mass can then be off by a factor of two or more."}}, "run_times": {"this_property": ["r²SCAN+rVV10 single point with band energies (9 atoms, 72 k-points, bands at 30 k-points): 17 s on 4 vCPUs (Intel Xeon).", "r²SCAN+rVV10 single point with band energies, 4 runs (9 atoms, 72 k-points): from 10 s (bands at 242 k-points) to 26 s (bands at 320 k-points) on 16 vCPUs (Intel Xeon), summing to 72 s.", "BoltzTraP2, band interpolation and Boltzmann transport (9 atoms, 3 bands, 420 irreducible k-points): 5 s on 4 vCPUs (AMD EPYC).", "Together these used 21 vCPU-minutes."]}}